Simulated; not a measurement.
{"material": "amorphous Si₀.₇Hf₀.₃O₂ on Ga₂AsP", "family": "amorphous insulators on silicon, germanium and other cubic channels", "design": {"channel": "Ga2AsP", "host": "Si", "guest": "Hf", "share": 0.3, "nitrogen": 0}, "what": "one cell of amorphous Si₀.₇Hf₀.₃O₂", "formula": "Hf11O74Si26", "method": "Quenched from the melt with the learned potential PET-MAD, which also gave the vibrations, and relaxed with its cell in r²SCAN (our DFT code). The gap with vibrations is from one snapshot, so its difference from the gap at rest is noisy. A gap is at Γ. It passes over one filled level for every 20 anions, and up to as many empty ones that are spread over fewer than ten atoms. The optical permittivity is from r²SCAN in VASP.", "check_against_measurements": {"summary": "This method failed its check, against internal photoemission from one group on 12 channels and photoemission from seven groups on silicon. Between channels, a change in the insulator's conduction edge over the channel's valence edge was 0.68 eV off (root mean square), where 0.5 was allowed and predicting no change gives 0.70. A change of insulator was 0.69 eV off for electrons, against 0.64, and 0.87 for holes, against 0.92. Without silica, both were about twice as far off as predicting no change. Against internal photoemission, the conduction edges of insulators other than silica lay 0.5 eV too low on silicon, on average, and 0.5 eV too high on germanium. Barriers for holes were 0.7 eV too high on average, and Al₂O₃'s and HfO₂'s on silicon 0.9 to 2.3 eV too high. Nine of the alloy channels weren't compared, SiGe among them. The channel's gap, which the barrier for electrons subtracts, is unchecked, as are the density, the permittivity and the bonds.", "properties": {}}, "caveats": ["By our own rule, a cell is partly crystallised if its cations' strongest Bragg peak is over half a perfect crystal's. Glassy ones have 0.15 to 0.4 of it, and some lie between.", "The hybrid's gaps of these glasses can miss those of real films by about 2 eV either way. Silica's is 9.9 eV against a measured 8.9 (Afanas'ev and Stesmans, 2000)."], "quench_ps": 13.8, "partly_crystallised": false, "density_g_cm3": 3.589, "optical_permittivity_zz": 2.383, "gap_ev": {"r2scan": 5.338, "hse06": 6.485, "dielectric_dependent_pbe0": 8.958, "dielectric_dependent_pbe0_with_vibrations": 8.832}, "cations": {"Hf": {"anions_around": 5.0, "median_bond_angstrom": 1.978}, "Si": {"anions_around": 4.0, "median_bond_angstrom": 1.617}}, "largest_force_left_ev_angstrom": 0.032, "structure_from_learned_potential": {"lattice_angstrom": [[12.159, 0.0, 0.0], [0.0, 12.159, 0.0], [0.0, 0.0, 12.159]], "sites_fractional": [["Si", 0.1137, 0.7872, 0.8956], ["O", 0.6716, 0.2687, 0.0517], ["O", 0.9274, 0.2919, 0.7727], ["Si", 0.0683, 0.0177, 0.4469], ["Si", 0.375, 0.7142, 0.6164], ["Si", 0.9701, 0.4032, 0.5059], ["O", 0.5534, 0.2569, 0.4718], ["Si", 0.1779, 0.0532, 0.1461], ["Si", 0.2619, 0.6168, 0.2498], ["O", 0.1597, 0.5317, 0.2546], ["Hf", 0.6393, 0.765, 0.3835], ["O", 0.0544, 0.0946, 0.1723], ["O", 0.6557, 0.6343, 0.8285], ["Hf", 0.9071, 0.1186, 0.1121], ["Si", 0.7823, 0.3404, 0.074], ["Hf", 0.4986, 0.6254, 0.8092], ["O", 0.1366, 0.1195, 0.394], ["O", 0.1816, 0.922, 0.1858], ["Si", 0.4303, 0.5698, 0.4335], ["O", 0.6381, 0.3256, 0.7009], ["O", 0.1367, 0.9081, 0.8485], ["O", 0.9949, 0.7916, 0.9588], ["O", 0.431, 0.3176, 0.6387], ["Si", 0.9558, 0.2996, 0.9043], ["O", 0.9441, 0.7473, 0.5575], ["O", 0.299, 0.2806, 0.9199], ["Hf", 0.0237, 0.1752, 0.6565], ["O", 0.8107, 0.0498, 0.9987], ["O", 0.3385, 0.9054, 0.3337], ["O", 0.4955, 0.714, 0.6705], ["O", 0.2538, 0.5288, 0.9575], ["O", 0.9391, 0.0073, 0.4162], ["O", 0.6491, 0.895, 0.277], ["O", 0.4962, 0.2613, 0.8444], ["Si", 0.4163, 0.2272, 0.9452], ["Si", 0.5712, 0.2297, 0.1269], ["O", 0.7568, 0.712, 0.6518], ["O", 0.3532, 0.6153, 0.5312], ["O", 0.8673, 0.6694, 0.8342], ["O", 0.0372, 0.6392, 0.3981], ["Si", 0.0393, 0.5367, 0.3117], ["O", 0.3391, 0.2836, 0.4401], ["O", 0.0432, 0.308, 0.5628], ["O", 0.3457, 0.037, 0.4968], ["Si", 0.2087, 0.865, 0.3008], ["Si", 0.7383, 0.979, 0.9163], ["O", 0.7904, 0.8574, 0.9025], ["O", 0.5652, 0.0916, 0.1287], ["O", 0.4285, 0.0926, 0.9566], ["O", 0.0575, 0.3817, 0.9227], ["Hf", 0.8059, 0.6002, 0.1682], ["O", 0.8404, 0.9209, 0.6455], ["O", 0.7634, 0.8357, 0.4692], ["Hf", 0.5017, 0.9647, 0.258], ["O", 0.073, 0.0423, 0.5769], ["O", 0.8477, 0.1475, 0.636], ["Si", 0.8284, 0.8037, 0.5869], ["O", 0.9509, 0.5611, 0.2172], ["O", 0.7903, 0.5004, 0.7199], ["O", 0.4817, 0.4684, 0.7807], ["O", 0.844, 0.3518, 0.956], ["O", 0.9881, 0.1808, 0.9603], ["O", 0.8318, 0.0192, 0.2158], ["Si", 0.8687, 0.7554, 0.9361], ["O", 0.9603, 0.0485, 0.7776], ["O", 0.1368, 0.6606, 0.5935], ["O", 0.7476, 0.4589, 0.1206], ["O", 0.4611, 0.2714, 0.0657], ["O", 0.3144, 0.6364, 0.131], ["Si", 0.7681, 0.6257, 0.757], ["Si", 0.2988, 0.6473, 0.9996], ["Si", 0.8433, 0.037, 0.7125], ["Si", 0.4449, 0.3278, 0.5068], ["O", 0.685, 0.1102, 0.3847], ["O", 0.1882, 0.4964, 0.736], ["Hf", 0.2941, 0.1417, 0.3783], ["Si", 0.3855, 0.916, 0.4669], ["O", 0.1324, 0.9051, 0.4023], ["Hf", 0.7899, 0.99, 0.3602], ["O", 0.5116, 0.8932, 0.4266], ["Hf", 0.0988, 0.0649, 0.8799], ["O", 0.2106, 0.7449, 0.9777], ["O", 0.2762, 0.1133, 0.2157], ["O", 0.7388, 0.0364, 0.7949], ["Hf", 0.7951, 0.3443, 0.6782], ["O", 0.8426, 0.3663, 0.5261], ["O", 0.3594, 0.5649, 0.3226], ["Si", 0.0223, 0.6433, 0.5297], ["O", 0.5309, 0.6541, 0.4197], ["O", 0.1389, 0.1783, 0.7729], ["O", 0.456, 0.9236, 0.1066], ["O", 0.2184, 0.7342, 0.2964], ["O", 0.6092, 0.9668, 0.9521], ["O", 0.8599, 0.2677, 0.1531], ["O", 0.474, 0.1098, 0.3323], ["Si", 0.5813, 0.1886, 0.3638], ["O", 0.0075, 0.4253, 0.3787], ["O", 0.5905, 0.2654, 0.2536], ["O", 0.3439, 0.8286, 0.5558], ["Si", 0.5136, 0.3441, 0.7418], ["Si", 0.5107, 0.0143, 0.0254], ["Hf", 0.2053, 0.4061, 0.8715], ["O", 0.8201, 0.6998, 0.0461], ["O", 0.1906, 0.0626, 0.0149], ["O", 0.1022, 0.6908, 0.8031], ["O", 0.7226, 0.6711, 0.2857], ["O", 0.4744, 0.4511, 0.4687], ["O", 0.416, 0.6701, 0.9407], ["O", 0.9778, 0.5235, 0.5676], ["O", 0.3012, 0.6833, 0.7245], ["Si", 0.1779, 0.6267, 0.7156]]}, "structure_after_r2scan": {"lattice_angstrom": [[12.314, 0.36, 0.017], [0.36, 11.809, 0.199], [0.017, 0.199, 12.35]], "sites_fractional": [["Si", 0.1077, 0.7749, 0.8987], ["O", 0.662, 0.2877, 0.0491], ["O", 0.9157, 0.292, 0.7804], ["Si", 0.0695, 0.032, 0.4411], ["Si", 0.3743, 0.7181, 0.6115], ["Si", 0.9654, 0.4112, 0.5086], ["O", 0.5528, 0.2533, 0.4609], ["Si", 0.1819, 0.0589, 0.1443], ["Si", 0.2674, 0.6091, 0.252], ["O", 0.1665, 0.5281, 0.2681], ["Hf", 0.6475, 0.7647, 0.3949], ["O", 0.0555, 0.0916, 0.1713], ["O", 0.6476, 0.6375, 0.8262], ["Hf", 0.9055, 0.1014, 0.1165], ["Si", 0.7756, 0.3404, 0.0832], ["Hf", 0.4944, 0.6188, 0.8046], ["O", 0.1333, 0.1395, 0.3929], ["O", 0.1997, 0.9235, 0.1823], ["Si", 0.4367, 0.5753, 0.4289], ["O", 0.6401, 0.3139, 0.6916], ["O", 0.1256, 0.9036, 0.863], ["O", 0.991, 0.7674, 0.9596], ["O", 0.4355, 0.3052, 0.6338], ["Si", 0.9458, 0.3005, 0.9083], ["O", 0.9469, 0.7596, 0.5621], ["O", 0.2994, 0.2704, 0.9019], ["Hf", 0.0251, 0.1708, 0.6603], ["O", 0.8119, 0.0388, 0.0055], ["O", 0.344, 0.9017, 0.3381], ["O", 0.4935, 0.7085, 0.6638], ["O", 0.2474, 0.5099, 0.9627], ["O", 0.9401, 0.0276, 0.4146], ["O", 0.6495, 0.8919, 0.2847], ["O", 0.5009, 0.2487, 0.8369], ["Si", 0.418, 0.2216, 0.9348], ["Si", 0.5631, 0.2391, 0.117], ["O", 0.7604, 0.7189, 0.658], ["O", 0.3543, 0.6339, 0.5153], ["O", 0.8595, 0.6509, 0.8428], ["O", 0.0374, 0.6492, 0.3993], ["Si", 0.0446, 0.5433, 0.3172], ["O", 0.3412, 0.2997, 0.4363], ["O", 0.0367, 0.311, 0.5717], ["O", 0.3395, 0.0509, 0.4851], ["Si", 0.2179, 0.8675, 0.3006], ["Si", 0.7428, 0.9784, 0.9186], ["O", 0.7973, 0.8548, 0.8924], ["O", 0.5679, 0.0966, 0.1244], ["O", 0.4312, 0.0846, 0.9584], ["O", 0.0493, 0.3758, 0.9205], ["Hf", 0.8115, 0.6021, 0.1791], ["O", 0.8352, 0.9309, 0.651], ["O", 0.7657, 0.8462, 0.4759], ["Hf", 0.5014, 0.9632, 0.2637], ["O", 0.0759, 0.0439, 0.571], ["O", 0.8471, 0.1578, 0.6383], ["Si", 0.8286, 0.8124, 0.5936], ["O", 0.9611, 0.5697, 0.2188], ["O", 0.7802, 0.4978, 0.7179], ["O", 0.486, 0.4619, 0.7691], ["O", 0.842, 0.358, 0.9708], ["O", 0.9784, 0.1737, 0.9644], ["O", 0.8492, 0.9856, 0.2187], ["Si", 0.8655, 0.7421, 0.9375], ["O", 0.961, 0.0488, 0.7776], ["O", 0.1383, 0.6594, 0.5897], ["O", 0.7535, 0.4593, 0.1411], ["O", 0.4547, 0.2769, 0.0489], ["O", 0.3124, 0.6181, 0.1306], ["Si", 0.7621, 0.6238, 0.7609], ["Si", 0.2952, 0.6271, 0.001], ["Si", 0.8429, 0.0452, 0.7191], ["Si", 0.4473, 0.3288, 0.5045], ["O", 0.685, 0.114, 0.3582], ["O", 0.1925, 0.4906, 0.7344], ["Hf", 0.2875, 0.1627, 0.371], ["Si", 0.3851, 0.9238, 0.4683], ["O", 0.1357, 0.9167, 0.393], ["Hf", 0.798, 0.9896, 0.361], ["O", 0.5123, 0.898, 0.4353], ["Hf", 0.0962, 0.0658, 0.8884], ["O", 0.205, 0.73, 0.9789], ["O", 0.2709, 0.1236, 0.214], ["O", 0.7424, 0.0514, 0.8037], ["Hf", 0.7927, 0.3398, 0.6709], ["O", 0.8398, 0.3797, 0.5221], ["O", 0.3691, 0.5552, 0.3213], ["Si", 0.0237, 0.6505, 0.5295], ["O", 0.5334, 0.658, 0.4049], ["O", 0.1364, 0.1744, 0.7758], ["O", 0.4702, 0.9191, 0.1144], ["O", 0.2266, 0.7324, 0.2963], ["O", 0.6179, 0.9633, 0.9571], ["O", 0.841, 0.2468, 0.1604], ["O", 0.47, 0.1159, 0.3243], ["Si", 0.5748, 0.1936, 0.3488], ["O", 0.01, 0.4308, 0.3853], ["O", 0.5715, 0.2782, 0.2413], ["O", 0.3409, 0.8446, 0.5639], ["Si", 0.5167, 0.3327, 0.7327], ["Si", 0.5196, 0.011, 0.0308], ["Hf", 0.1954, 0.3983, 0.8702], ["O", 0.8129, 0.6987, 0.05], ["O", 0.1937, 0.0716, 0.0147], ["O", 0.1052, 0.6902, 0.7976], ["O", 0.7418, 0.6711, 0.3051], ["O", 0.4826, 0.4568, 0.4821], ["O", 0.4078, 0.6473, 0.9371], ["O", 0.9742, 0.5324, 0.5683], ["O", 0.3025, 0.6771, 0.7161], ["Si", 0.1811, 0.6253, 0.7105]]}, "run_times": ["r²SCAN and HSE06 on the channel's crystal in our DFT code (8 atoms): 49 s on 16 vCPUs (AMD EPYC).", "melt, quench and vibrations of the glass with PET-MAD, 6 runs (111 atoms): 2,100 to 2,562 s each on 4 vCPUs (AMD EPYC).", "r²SCAN relaxation of the glass in our DFT code, 6 runs (111 atoms): 136 to 384 s each on 16 vCPUs (AMD EPYC, Intel Xeon).", "levels of the glass in our DFT code, once with HSE06 and twice with dielectric-dependent PBE0, 6 runs (111 atoms): 381 to 595 s each on 16 vCPUs (AMD EPYC, Intel Xeon).", "melt and quench of the insulator on the channel with PET-MAD, 10 runs (232 atoms): 593 to 1,825 s each on 16 vCPUs (AMD EPYC, Intel Xeon).", "r²SCAN relaxation of the stack in our DFT code, 10 runs (232 atoms): 193 to 755 s each on 16 vCPUs (AMD EPYC, Intel Xeon)."]}